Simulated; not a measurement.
{"formula": "RuP3", "space_group": "P-1", "property": "point defect", "of": {"defect": "S on P's site", "site": ["P", "2i", 0.1825, 0.0519, 0.9409]}, "method": {"name": "HSE06 supercell at one k-point, with the atoms held where r²SCAN left them after a search in PBEsol, and corrected for its size", "program": "VASP 6.6.1, with our DFT code for the band gap and the permittivities, and pydefect 0.10.1 for the correction", "known_error": "Twenty donors' levels were 0.13 eV from measured ones on average, but the eight deeper than 0.1 eV were 0.3 off and the worst 1.2."}, "notes": ["Only the nearest neighbours are listed, so longer bonds may be left out.", "The remaining notes are on the crystal's structure and ground state.", "The gap in r²SCAN is typically 20 to 30% too narrow, by our tests."], "caution": "Some of these results are doubtful; see the notes after them.", "values": {"host_band_gap_eV": 1.93, "stable_charges": [1, 0], "further_charges_may_be_stable": true, "transition_levels": [{"charges": "+1/0", "above_valence_band_eV": null, "below_conduction_band_eV": null}]}, "structure": {"cell": {"a": 5.895, "b": 5.953, "c": 8.118, "alpha": 68.66, "beta": 70.26, "gamma": 72.78}, "sites": [["Ru", "2i", 0.2232, 0.3664, 0.0437], ["Ru", "2i", 0.2726, 0.0699, 0.6278], ["P", "2i", 0.1604, 0.7815, 0.3424], ["P", "2i", 0.1774, 0.6619, 0.7658], ["P", "2i", 0.1825, 0.0519, 0.9409], ["P", "2i", 0.3068, 0.4713, 0.5521], ["P", "2i", 0.3297, 0.0814, 0.3195], ["P", "2i", 0.3476, 0.6832, 0.0855]], "relaxed_in": "r²SCAN", "starting_structure": "a calculated one from the Materials Project"}, "ground_state": {"method": "r²SCAN", "program": "our DFT code", "energy_above_hull_meV_per_atom": 0, "magnetic_order": "none"}, "notes_on_the_results": {"notes": ["Charges from +1 to −1 were calculated, in a supercell of 64 atoms whose images lie 9.5 Å apart. There, at one mean-value k-point, away from Γ, VASP relaxed twelve defect structures with PBEsol, and then, with r²SCAN, the best at each charge that the defect held. A relaxation stops, often at its first step in the second functional, once it is predicted to gain under 4 meV more in the first or 8 meV in the second, and that gain is counted. One that runs out of steps may have up to 50 meV left. The size correction (after Kumagai and Oba) uses a static permittivity of 20 to 21 by axis. Of three sites it is on the one that is lowest at a charge of +1, by 0.30 and 0.54 eV in PBEsol. Its other charges were started only there, and on another site its levels may differ. Of the six sites that P has, only three were calculated.", "VASP then ran HSE06 on three of the defect's structures and on the perfect cell, with the atoms held. Those are the states that were stable in r²SCAN or might become so, and the hybrid hasn't tested any other charge. The valence-band top is the perfect cell's highest level, moved by r²SCAN's step from its k-point to the true top, and the gap of 1.9 eV is HSE06's by our DFT code.", "A carrier is widely spread in the hybrid. In so small a cell its exchange with itself and the size correction then make its level too deep, so that isn't settled.", "A charge of −1 isn't counted, since its last carriers are probably the band's own, which only so small a cell holds near the defect.", "As the Fermi level rises through the gap, the defect's charge seems to go from +1 to 0, then −1. (+1/0) isn't settled, and came out 1.66 eV above the valence-band top and 0.27 eV below the conduction-band bottom. (0/−1) isn't settled, and came out 1.70 eV above the valence-band top and 0.23 eV below the conduction-band bottom.", "Counting from the valence-band top, the study from r²SCAN's energies, in the same gap, has (+1/0) shallow, about 0.022 eV from the conduction-band bottom by a hydrogen-like model.", "At a charge of +1, it has 2 P at 2.19 to 2.23 Å and 2 Ru at 2.37 to 2.45 Å, where P had 2 P at 2.18 to 2.21 Å and 2 Ru at 2.40 Å. At a charge of 0, with one unpaired electron and 57% of the atoms' spin on two Ru, it has 2 P at 2.19 to 2.22 Å and 2 Ru at 2.35 to 2.45 Å, where P had 2 P at 2.18 to 2.21 Å and 2 Ru at 2.40 Å. At a charge of −1, it has 2 P at 2.20 Å and 2 Ru at 2.31 to 2.45 Å, where P had 2 P at 2.18 to 2.21 Å and 2 Ru at 2.40 Å.", "At a charge of −1, HSE06 leaves a force of 0.7 eV/Å, net of any in the perfect cell, on an atom, so that state might gain up to some tenths of an eV by relaxing. At a charge of 0 and −1 a carrier has a wide orbital, which in so small a cell gains up to 0.13 eV too much by exchange with itself, so it may be bound that much less.", "At a charge of −1 the extra electrons spread widely from each of the search's usual starting structures that settled in PBEsol, whose conduction band lies too low. So four distorted starting structures were relaxed again at a k-point where that band lies 0.12 eV higher. None gave a settled structure with those electrons localised in the gap. A DX centre isn't ruled out."]}, "run_times": {"this_property": ["Our DFT code, r²SCAN single point (16 atoms, 48 k-points): 12 s on 4 vCPUs (AMD EPYC).", "Our DFT code, HSE06 single point with band energies (16 atoms, 75 k-points, bands at 5 k-points): 6.0 min on 16 vCPUs (AMD EPYC).", "Our DFT code, r²SCAN single point with band energies (16 atoms, 75 k-points, bands at 4 k-points): 7 s on 16 vCPUs (AMD EPYC).", "Our DFT code, r²SCAN DFPT Γ-point phonons, permittivity and Born charges with their ground state (16 atoms, 112 k-points, further k-points of its own for the field's response): 2.4 min on 16 vCPUs (AMD EPYC).", "pydefect, finite-size charge corrections, 14 runs: 2 to 3 s each on 4 vCPUs (AMD EPYC), summing to 38 s.", "Its runs, timed or not, include those on the perfect crystal, and the semilocal search for the defect's structures."]}}